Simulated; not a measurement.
{"formula": "In3Ga2", "space_group": "P4/mbm", "property": "optical response and colour of a metal", "method": {"name": "r²SCAN", "program": "dft", "known_error": "In our tests on 21 metals, its reflectance near 633 nm missed the measured one by 4 percentage points in the median, but by 19 to 28 in copper, TiN and AuAl₂, and in an earlier test by 38 in VN."}, "notes": ["The spectrum is that of independent particles, without local fields or spin–orbit coupling. The free electrons' damping isn't calculated, but taken as 0.1 eV. The transitions between bands are smeared by 0.1 eV, and their lifetimes, which would smooth peaks and dips, are left out.", "A reflectance is a flat surface's at normal incidence, and the colour is that of its mirror reflection in daylight. They and ε are means over polarisations. The film is free-standing and has that mean ε, and the sunlight is AM1.5G. The sphere is far smaller than the wavelength, and a value for a range is a mean over photon energy.", "The lowest plasmon is taken as the first energy at which ε₁ rises through zero with an ε₂ under 2, or under 5 if that zero is sharp. The strongest peak of energy loss can lie far higher. Over 8 eV ε₁ often grazes zero, so the plasmon can be many eV wide, and another zero could have counted. Its energy hasn't been tested against measurement."], "caution": "The crystal's structure or ground state is in some doubt; see the notes after the results.", "values": {"unscreened_plasma_energy_of_free_electrons_eV": 7.91, "least_unscreened_plasma_energy_over_polarisations_eV": 7.46, "polarisation_of_plasmon_and_onset": "none, as they are those of the mean ε", "lowest_plasmon_eV": 11.87, "interband_onset_eV": null, "reflectance_percent": {"450 nm": 88, "550 nm": 89, "633 nm": 88, "650 nm": 88}, "permittivity_at_633_nm": {"ε1": -43, "ε2": 20}, "interband_ε2": {"0.5 eV": 216, "0.75 eV": 161, "1 eV": 91, "1.25 eV": 50, "1.5 eV": 34, "2 eV": 18, "3 eV": 6.0, "5 eV": 1.4}, "plasmonic_quality_−ε1/ε2_at_633_nm": 2.2, "colour_CIELAB": {"L*": 95, "a*": 0, "b*": 0, "C*": 0}, "sunlight_absorbed_by_an_opaque_piece_percent": 11, "daylight_through_a_10_nm_film_percent": 13, "width_of_hyperbolic_range_eV": 0.0, "absorption_of_a_small_sphere_in_water_um2_per_um3": {"400 to 700 nm": 4.0, "700 to 1350 nm": 0.98}, "mean_interband_ε2_from_800_to_2500_nm": 105}, "structure": {"cell": {"a": 7.435, "c": 4.227}, "sites": [["In", "2a", 0, 0, 0], ["In", "4h", 0.1817, 0.6817, 0.5], ["Ga", "4g", 0.3772, 0.8772, 0]], "relaxed_in": "r²SCAN", "starting_structure": "a calculated one from the Alexandria database"}, "ground_state": {"method": "r²SCAN", "program": "dft", "energy_above_hull_meV_per_atom": 78, "magnetic_order": "none"}, "notes_on_the_results": {"notes": ["The free electrons' plasma energy is 7.91 eV (8.1 across c and 7.5 along c). With the transitions between bands, the lowest plasmon lies at 11.87 eV, where the mean ε₁ rises through zero and ε₂, with the free electrons' part, is 0.11.", "The mean ε₂ of the transitions between bands is already over 1 at 0.3 eV, the lowest energy that is looked at, so no onset is given. A clear window, in which it stays under 1 just above the plasmon, is looked for only where the plasmon lies under 5 eV.", "At 633 nm, depending on the polarisation, it reflects 90% across c and 85% along c, a contrast of 6 points by the unrounded values.", "The absorption of a small sphere of it in water has no strong, clear peak between 0.5 and 5 eV, but rises to 63 μm² per μm³ by 5 eV. The sphere's plasmon needs ε₁ near −3.5 and a small ε₂.", "The remaining notes are on the crystal's structure and ground state.", "Another structure of this formula, one from Alexandria in space group C2/c, lies 10 meV per atom below the crystal."]}, "run_times": {"this_property": ["r²SCAN single point with independent-particle optics (10 atoms, 250 k-points, 134 bands, k·p interpolation between the k-points): 91 s on 4 vCPUs (AMD EPYC)."]}}